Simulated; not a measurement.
{"formula": "ZrPdGa2", "space_group": "Pnma", "property": "plasma frequency and Fermi velocity", "method": {"name": "r²SCAN", "program": "The DFT code and BoltzTraP2 26.3.1", "known_error": "In our tests on 28 metals, its plasma frequencies missed the measured ones by 13% in the median and were mostly too high, most of all in the magnets Fe and FeSn, at 1.7 and 2.6 times the measured."}, "notes": ["BoltzTraP2 interpolated the bands from 6348 irreducible k-points. The sums over the Fermi surface are at 300 K, without spin–orbit coupling. The plasma frequency is Drude's, unscreened. All electrons are taken to have one mean free path λ, which isn't calculated. Correlations that make electrons heavier are left out."], "caution": "Some of these results are doubtful; see the notes after them.", "values": {"plasma_frequency_eV": 1.42, "rms_fermi_velocity_1e5_m_per_s": 3.18, "resistivity_times_mean_free_path_1e-16_ohm_m2": 83.5, "lowest_plasma_frequency_eV": 1.19, "highest_plasma_frequency_eV": 1.73, "resistivity_times_mean_free_path_along_best_axis_1e-16_ohm_m2": 59.6, "resistivity_times_mean_free_path_along_worst_axis_1e-16_ohm_m2": 106}, "structure": {"cell": {"a": 6.601, "b": 4.087, "c": 9.884}, "sites": [["Zr", "4c", 0.244, 0.25, 0.1793], ["Pd", "4c", 0.4335, 0.25, 0.9045], ["Ga", "4c", 0.0556, 0.25, 0.8387], ["Ga", "4c", 0.2811, 0.25, 0.4684]], "relaxed_in": "r²SCAN", "starting_structure": "a calculated one from the Alexandria database"}, "ground_state": {"method": "r²SCAN", "program": "dft", "energy_above_hull_meV_per_atom": 0, "magnetic_order": "none"}, "notes_on_the_results": {"notes": ["The plasma frequency is 1.73 eV along b, 1.27 along a and 1.19 along c, with a root mean square of 1.42. On their own k-mesh, these sums have 0.13 states per eV and atom at the Fermi level.", "The resistivity times λ is 59.6 × 10⁻¹⁶ Ω m² along b, 103 along c and 106 along a, with a harmonic mean of 83.5.", "In this method it has few carriers, whose number rests on a slight overlap of the bands, so these figures are only rough."]}, "run_times": {"this_property": ["r²SCAN single point with band energies, 18 runs (16 atoms, 168 k-points): from 15 s (bands at 65 k-points) to 2.8 min (bands at 1,058 k-points) on 16 vCPUs, summing to 20 min.", "BoltzTraP2, band interpolation and Boltzmann transport, 5 runs (16 atoms, 8 bands): from 3 s (65 irreducible k-points) to 40 s (2,352 irreducible k-points) on 4 vCPUs (AMD EPYC), summing to 57 s.", "BoltzTraP2, band interpolation and Boltzmann transport (16 atoms, 8 bands, 6,348 irreducible k-points): 2.1 min on 32 vCPUs (AMD EPYC).", "Together these used 6.6 vCPU-hours."]}}